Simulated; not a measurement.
{"formula": "HgSe2·2NH3", "space_group": "P-1", "property": "electric field gradients and quadrupole couplings", "method": {"name": "r²SCAN+rVV10", "program": "dft", "known_error": "These runs use's own PAW data, which differ from the ground state's."}, "notes": ["The gradients are for atoms at rest. Vzz is the tensor's principal value of largest size. A coupling is the size of eQVzz/h, for the isotope's tabulated quadrupole moment Q (Stone, IAEA, INDC(NDS)-0833, 2021). A site's number counts its element's sites in the structure's order.", "Spin–orbit coupling is left out, which can move the gradients at and beside Hg. In our tests it moved some heavy elements' by next to nothing, and Bi's in Bi₂Se₃ by over half.", "We haven't compared a gradient at Hg with measurement, so the known error doesn't cover it.", "Our tests had no ²H, and no ¹⁴N in a molecule. Where water or a CH₃, NH₃ or NH₄ group turns, a measured coupling is an average, and can be far smaller.", "The remaining notes are on the crystal's structure and ground state.", "The gap in r²SCAN+rVV10 is typically 20 to 30% too narrow, by our tests."], "caution": "Some of these results are doubtful; see the notes after them.", "structure": {"cell": {"a": 4.125, "b": 5.82, "c": 6.386, "alpha": 90.73, "beta": 93.84, "gamma": 108.79}, "sites": [["Hg", "1a", 0, 0, 0], ["N", "2i", 0.1298, 0.7913, 0.6182], ["H", "2i", -0.0032, 0.2171, 0.5257], ["H", "2i", 0.0612, 0.6194, 0.6711], ["H", "2i", 0.3842, 0.8348, 0.5964], ["Se", "2i", 0.4913, 0.3398, 0.8802]], "relaxed_in": "r²SCAN+rVV10", "starting_structure": "a calculated one from the Alexandria database"}, "values": {"sites": {"Hg": {"Vzz_1e21_V_per_m2": -53.9, "asymmetry": 0.15, "Vzz_axis": "towards a neighbouring Se", "isotope": "201Hg", "quadrupole_coupling_size_MHz": 504, "highest_NQR_line_MHz": 253}, "N": {"Vzz_1e21_V_per_m2": -7.21, "asymmetry": 0.09, "isotope": "14N", "quadrupole_coupling_size_MHz": 3.56, "highest_NQR_line_MHz": 2.76}, "H1": {"Vzz_1e21_V_per_m2": 3.4, "asymmetry": 0.12, "isotope": "2H", "quadrupole_coupling_size_MHz": 0.235, "highest_NQR_line_MHz": 0.183}, "H2": {"Vzz_1e21_V_per_m2": 3.47, "asymmetry": 0.11, "isotope": "2H", "quadrupole_coupling_size_MHz": 0.24, "highest_NQR_line_MHz": 0.186}, "H3": {"Vzz_1e21_V_per_m2": 3.58, "asymmetry": 0.12, "isotope": "2H", "quadrupole_coupling_size_MHz": 0.247, "highest_NQR_line_MHz": 0.193}, "Se": {"Vzz_1e21_V_per_m2": -51.4, "asymmetry": 0.93}}}, "ground_state": {"method": "r²SCAN+rVV10", "program": "dft", "energy_above_hull_meV_per_atom": 55, "magnetic_order": "none"}, "notes_on_the_results": {"notes": ["Where the asymmetry is near 1, Vzz's sign and axis say little."]}, "run_times": {"this_property": ["r²SCAN+rVV10 single point with electric field gradients (11 atoms, 288 k-points): 39 s on 4 vCPUs (Intel Xeon)."]}}